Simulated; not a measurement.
{"formula": "SrAlTaO5", "space_group": "C2/c", "property": "band gap under pressure", "method": {"name": "r²SCAN, from cells of slightly less and more volume with the shape and atoms relaxed, at 0 K", "program": "dft", "known_error": "In our tests of r²SCAN on nine mostly stiff crystals without moments, the gap's dE/d ln V was on average 1.0 eV from the measured one and its dE/dP 7 meV per GPa, though a soft crystal's error per GPa can be many times that."}, "notes": ["The slopes leave out spin–orbit coupling, which can change them.", "The remaining notes are on the crystal's structure and ground state.", "In a wide-gap oxide of Ti, V, Nb, Ta, Mo or W, the gap in r²SCAN is typically 0 to 15% below the measured edge of absorption, by our tests."], "caution": "Some of these results are doubtful; see the notes after them.", "structure": {"cell": {"a": 6.876, "b": 9.124, "c": 7.438, "beta": 114.41}, "sites": [["Sr", "4e", 0, 0.3315, 0.25], ["Al", "4e", 0, 0.6861, 0.25], ["Ta", "4a", 0, 0, 0], ["O", "4e", 0, 0.0642, 0.25], ["O", "8f", 0.0937, 0.2027, 0.6068], ["O", "8f", 0.1979, 0.4357, 0.9059]], "relaxed_in": "r²SCAN", "starting_structure": "a calculated one from the Alexandria database"}, "values": {"gap_slope_with_pressure_meV_per_GPa": null, "gap_slope_with_log_volume_eV": null, "least_direct_gap_slope_with_log_volume_eV": -2.76, "hydrostatic_bulk_modulus_GPa": 122}, "ground_state": {"method": "r²SCAN", "program": "dft", "energy_above_hull_meV_per_atom": 9, "band_gap_eV": 4.44, "band_gap_with_spin_orbit_eV": 4.37, "magnetic_order": "none"}, "notes_on_the_results": {"notes": ["With 2% less and more volume (steps of 0.02 in ln V), and the shape and atoms relaxed, the pressure changes by +2.51 and −2.37 GPa, which is a bulk modulus of 122 GPa. Each 1% of volume changes a by 0.59%, b by 0.21% and c by 0.39%, and the angles too.", "The r²SCAN gap changes by +42 meV when squeezed and by −51 meV when stretched. Those make no single slope, as the bottom of the conduction bands moves to another k-point when stretched. The squeezed side alone gives a dE/d ln V of −2.08 eV and the stretched side −2.53, and neither counts as a result.", "The least direct gap changes by +55 meV when squeezed and by −56 meV when stretched, so its dE/d ln V is −2.76 eV and its dE/dP is 22.6 meV per GPa."]}, "run_times": {"this_property": ["r²SCAN relaxation in a fixed cell, 7 runs (16 atoms, 175 k-points): from 9 s (1 step) to 24 s (5 steps) on 16 vCPUs (AMD EPYC), summing to 1.9 min.", "r²SCAN single point with band energies, 3 runs (16 atoms, 45 k-points, bands at 61 k-points): 10 to 13 s each on 16 vCPUs (AMD EPYC), summing to 34 s.", "Together these used 40 vCPU-minutes."]}}